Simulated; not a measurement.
{"formula": "Sc8As4Se3", "space_group": "C2/m", "property": "electric field gradients and quadrupole couplings", "method": {"name": "r²SCAN", "program": "dft", "known_error": "In our tests on 74 crystals, 83 quadrupole couplings of various elements lay typically 10% from the measured ones, and within 25% four times in five, though small ones can be far off."}, "notes": ["The gradients are for atoms at rest. Vzz is the tensor's principal value of largest size. A coupling is the size of eQVzz/h, for the isotope's tabulated quadrupole moment Q (Stone, IAEA, INDC(NDS)-0833, 2021). A site's number counts its element's sites in the structure's order."], "caution": "Some of these results are doubtful; see the notes after them.", "structure": {"cell": {"a": 10.84, "b": 10.855, "c": 7.668, "beta": 134.85}, "sites": [["Sc", "4g", 0, 0.2464, 0], ["Sc", "4h", 0, 0.2551, 0.5], ["Sc", "4i", 0.2474, 0, 0.4881], ["Sc", "4i", 0.2515, 0, 0.0056], ["As", "2a", 0, 0, 0], ["As", "2d", 0, 0.5, 0.5], ["As", "4e", 0.25, 0.25, 0], ["Se", "2c", 0, 0, 0.5], ["Se", "4f", 0.25, 0.25, 0.5]], "relaxed_in": "r²SCAN", "starting_structure": "a calculated one from the Alexandria database"}, "values": {"sites": {"Sc1": {"Vzz_1e21_V_per_m2": -1.92, "asymmetry": 0.44, "isotope": "45Sc", "quadrupole_coupling_size_MHz": 10.2, "highest_NQR_line_MHz": 2.15}, "Sc2": {"Vzz_1e21_V_per_m2": 1.64, "asymmetry": 0.98, "isotope": "45Sc", "quadrupole_coupling_size_MHz": 8.7, "highest_NQR_line_MHz": 1.67}, "Sc3": {"Vzz_1e21_V_per_m2": 0.92, "asymmetry": 0.61, "isotope": "45Sc", "quadrupole_coupling_size_MHz": 4.9, "highest_NQR_line_MHz": 1.01}, "Sc4": {"Vzz_1e21_V_per_m2": -1.54, "asymmetry": 0.76, "isotope": "45Sc", "quadrupole_coupling_size_MHz": 8.18, "highest_NQR_line_MHz": 1.64}, "As1": {"Vzz_1e21_V_per_m2": -0.52, "asymmetry": 0.78, "Vzz_axis": "towards a neighbouring Sc", "isotope": "75As", "quadrupole_coupling_size_MHz": 3.92, "highest_NQR_line_MHz": 2.15}, "As2": {"Vzz_1e21_V_per_m2": 1.61, "asymmetry": 0.04, "Vzz_axis": "at 90° to its shortest bond (to Sc)", "isotope": "75As", "quadrupole_coupling_size_MHz": 12.1, "highest_NQR_line_MHz": 6.06}, "As3": {"Vzz_1e21_V_per_m2": -1.31, "asymmetry": 0.72, "Vzz_axis": "at 41° to its shortest bond (to Sc)", "isotope": "75As", "quadrupole_coupling_size_MHz": 9.84, "highest_NQR_line_MHz": 5.33}, "Se1": {"Vzz_1e21_V_per_m2": -1.62, "asymmetry": 0.73}, "Se2": {"Vzz_1e21_V_per_m2": 1.54, "asymmetry": 0.41}}}, "ground_state": {"method": "r²SCAN", "program": "dft", "energy_above_hull_meV_per_atom": 52, "magnetic_order": "none"}, "notes_on_the_results": {"notes": ["At As3, a coarser mesh of k-points changes the gradient by 6%.", "By Löwdin's projections, As1's p orbital along the axis of Vzz holds 1.39 electrons, and the two across it 1.39 each on average; As2's p orbital along the axis of Vzz holds 1.40 electrons, and the two across it 1.39 each on average; As3's p orbital along the axis of Vzz holds 1.40 electrons, and the two across it 1.40 each on average. These counts move charge from anions to cations, so they compare only between sites with like neighbours, and to about 0.03 electron. In our tests an imbalance of under 0.2 electron followed the gradient poorly.", "At Sc1, Sc2, Sc3, Sc4, Se1 and Se2, a coarser mesh of k-points may change the gradient by up to a quarter, or by 0.04 × 10²¹ V/m² where it is small.", "Where the asymmetry is near 1, Vzz's sign and axis say little."]}, "run_times": {"this_property": ["r²SCAN single point with electric field gradients, 2 runs (15 atoms): 19 s (300 k-points) and 39 s (576 k-points) on 16 vCPUs (AMD EPYC).", "r²SCAN single point (15 atoms, 300 k-points): 29 s on 16 vCPUs (AMD EPYC).", "Together these used 23 vCPU-minutes."]}}